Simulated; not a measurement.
{"formula": "Ac2CuIrO8", "space_group": "P-1", "property": "magnetic ground state among collinear orders", "method": {"name": "r²SCAN", "program": "The DFT code, and the DFT code for spin–orbit coupling, in r²SCAN's locally collinear form", "known_error": "On insulators without a U in our tests, it told rightly whether a magnet has a net moment or is an antiferromagnet in 124 of 135, missed measured ordered moments by 0.4 μB on average, and gave an order to 9 of 22 that really have none."}, "notes": ["The moments are spins alone, and a site's is that within a sphere whose radius is about 0.4 of its atom's shortest bond. That holds only a third to three quarters of a 4d or 5d ion's spin.", "A label such as O1 counts that element's sites, in the structure's order.", "The values with spin–orbit coupling rest on a further run, with no atom moved and the spins started along c. All the others leave it out.", "r²SCAN binds monovalent Cu in oxides too weakly against divalent Cu and the metal, by about 0.1 eV for each Cu atom in our test against measurement. So it makes Cu₂O unstable against CuO and Cu, though the real one is stable.", "The ground state's two gaps alone don't show whether spin–orbit coupling has inverted the bands.", "The magnetic orders were compared without spin–orbit coupling, which is strong on Ir, and can change which is lowest."], "caution": "Some of these results are doubtful; see the notes after them.", "structure": {"cell": {"a": 5.595, "b": 5.945, "c": 6.382, "alpha": 80.22, "beta": 83.34, "gamma": 67.19}, "sites": [["Cu", "1a", 0, 0, 0], ["Ac", "2i", 0.3865, 0.3426, 0.2773], ["Ir", "1b", 0, 0, 0.5], ["O", "2i", 0.1404, 0.0651, 0.219], ["O", "2i", 0.2364, 0.6698, 0.5236], ["O", "2i", 0.2466, 0.0883, 0.6124], ["O", "2i", 0.2626, 0.7035, 0.0038]], "relaxed_in": "r²SCAN", "starting_structure": "a calculated one from the Alexandria database"}, "values": {"magnetic_order": "antiferromagnetic", "kind_of_order_is_decided_in_this_method": true, "net_moment_μB_per_formula_unit": 0.0, "site_moments_μB": {"Ir": [0.64, -0.64], "O1": [0.06, -0.06], "O2": [0.11, -0.11], "O3": [0.31, -0.31]}, "with_spin_orbit": {"sizes_of_spin_moments_μB": {"Ir": 0.55, "O": {"from": 0.01, "to": 0.28}}}, "without_it_on_the_same_k_points": {"sizes_of_spin_moments_μB": {"Ir": 0.65, "O": {"from": 0.01, "to": 0.31}}}, "list_of_orders": [{"order": "spins opposed in all of the Ir–Ir pairs at 5.57 Å, all at 5.91 Å and none at 6.40 Å", "energy_meV_per_magnetic_atom": -2.2}, {"order": "the ground state's order (spins opposed in all of the Ir–Ir pairs at 5.57 Å, all at 5.91 Å and half at 6.40 Å)", "energy_meV_per_magnetic_atom": -0.5}, {"order": "parallel spins", "energy_meV_per_magnetic_atom": 0}, {"order": "spins opposed in all of the Ir–Ir pairs at 5.57 Å, none at 5.91 Å and half at 6.40 Å", "energy_meV_per_magnetic_atom": 1.3}]}, "ground_state": {"method": "r²SCAN", "program": "The DFT code, and the DFT code for spin–orbit coupling, in r²SCAN's locally collinear form", "energy_above_hull_meV_per_atom": 105}, "notes_on_the_results": {"notes": ["By their coarse meshes of k-points, the list's energies can be several meV off.", "Started from a learned potential's guess instead, DFT relaxes the crystal into another form, with space group P-1 and 14.21 Å³ per atom, which is 4 meV per atom lower. That form is antiferromagnetic, with moments of up to 0.53 μB within atomic spheres.", "Spins are opposed in all of the Ir–Ir pairs at 5.60 Å and in all at 5.94 Å. The spins form alternating (111) layers, 4.1 Å apart.", "This is the lowest state found from 12 collinear starts. The list's distances and energies, per Ir, are from rougher runs with fewer k-points, on the structure relaxed from parallel spins. With the two compared states relaxed and with the full k-points, this state lies 14.0 meV per Ir below parallel spins. The order that is lowest in the list has no final run to set against this one, so the pattern of the opposed spins is in doubt. The list leaves out further states, from +2.3 up.", "Without a U, the gap in r²SCAN of a compound with moments on an open d shell can be several times too narrow.", "The two runs' gaps are 0.12 eV with the coupling and 0.09 eV without it. The gap with the coupling is given as it stands, so its difference from the ground state's own gap includes the change of PAW data. The spins' common axis was held where it started, and another may be lower in energy.", "With spin–orbit coupling, Ir's spin density can point many ways within each atom, and r²SCAN has no unique form for that. The run with it takes the locally collinear form, which follows the spin's direction at each point. The gap and Ir's spin can depend strongly on that choice, and on the code. The projected form, which is the DFT code's default and takes only the spin along one axis, tends to give narrower gaps, and the multicollinear form wider ones. None is known to be the most accurate.", "The integral of the spin density's size, whatever its direction, is 2.00 μB per formula unit with the coupling and 2.21 without it."]}}